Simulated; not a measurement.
{"material": "P-6m2 WN(0001) on P6₃/mmc Hf(0001)", "family": "joints between two conductors", "design": {"substrate": "Hf", "film": "WN", "fit": 1}, "method": "One abrupt interface between two stoichiometric slabs in vacuum, at 0 K, with the film strained to the substrate. Indices are on the axes of each space group's standard setting. Each crystal was relaxed beforehand in r²SCAN+rVV10 in VASP. The learned potential PET-MAD ranked its faces and endings, and with D3 chose the arrangement, and but for magnetic metals and some other magnets set the film's thinning and inner displacements and each slab's far face, which DFT holds as they are. r²SCAN+rVV10 in our DFT code (PAW, 480 eV, dipole correction) relaxed up to 6 Å on each side of the interface, and the same atoms of each slab alone, for up to three pairs of endings. The values are those of the pair with the highest work of separation less the cost of its two cuts, which is the potential's less what the bare slabs gain in DFT.", "check_against_measurements": {"summary": "The works were compared with published values for 30 pairs. The 6 pairs of solid elements, whose values rest on estimated surface energies, were 0.27 J/m² off (root mean square), but the 24 of a metal on a carbide, nitride or boride, mostly measured as liquid drops and then raised by 28% (the median by which the solid metals' calculated surface energies exceed their liquids' measured surface tensions), were 1.3 J/m² too high on average, and their differences hardly beat predicting none (1.15 against 1.26 J/m²). The work functions of 41 faces, nearly all of elements, were 0.31 eV off, and 0.11 eV too low on average. Works between other compounds, and the distance, are unchecked. About a fifth of the library was added after this comparison: most of its magnets, ordered alloys and semimetals, every crystal of over 24 atoms, and those with Pr, Nd or a noble gas.", "properties": {"work of separation": {"bar": "missed, with an error in a change of 1.18 J/m², against a bar of 0.45 and 1.44 for predicting no change", "least_change_taken_as_resolved": "1.45 J/m²"}, "contact potential": {"bar": "missed, with an error in a change of 0.41 eV, against a bar of 0.30 and 0.82 for predicting no change", "least_change_taken_as_resolved": "0.45 eV"}}}, "warnings": ["Nothing tests how far the two crystals would react in time, or whether this interface could be grown. Other faces, endings or oxygen contents can give very different values."], "substrate": {"formula": "Hf", "space_group": "P6_3/mmc", "lattice_lengths_A": [3.183, 3.183, 5.022], "face": "(0001)", "cells_in_the_ending": 1, "outer_planes_before_relaxing": "Hf, Hf at 2.5 Å", "bare_work_function_eV": 4.62}, "film": {"formula": "WN", "space_group": "P-6m2", "lattice_lengths_A": [2.845, 2.845, 2.888], "face": "(0001)", "cells_in_the_ending": 1, "outer_planes_before_relaxing": "N, W at 1.4 Å, N at 2.9 Å", "on_the_relaxed_bare_face": "each element's outermost atom lies at a depth of 0.0 Å for N and 1.1 Å for W", "note": "The lattice lengths are the unstrained crystal's, and the bare levels the strained film's.", "bare_work_function_eV": 7.21}, "fit": "9 cells of WN(0001) on 7 of Hf(0001), with [2-1-10] along [5-4-10], in 61.4 Å² and 107 atoms; the film is strained by −1.3% and −1.3% in the plane and +1.1% along its normal", "values": {"work_of_separation_J_per_m2": 6.03, "shortest_distance_across_A": 2.04, "contact_potential_eV": 2.59}, "standard_errors": {}, "definitions": {"work_of_separation_J_per_m2": "The energy to part the interface into two relaxed slabs, with the film still strained.", "shortest_distance_across_A": "The shortest distance between an atom of the substrate and one of the film.", "contact_potential_eV": "The film's work function less the substrate's, on the bare faces that join."}, "search": ["the learned potential PET-MAD, with D3's dispersion, relaxed 32 placings of 2 pairs of endings, and has a work of separation of 5.94 J/m² for this one", "Hf ends, before relaxing and in one cell of its face, in Hf, Hf at 2.5 Å", "WN ends, before relaxing and in one cell of its face, in N, W at 1.4 Å, N at 2.9 Å"], "other_endings": ["in the same DFT with WN ending in W, N at 1.4 Å, W at 2.9 Å, which ranks 0.44 J/m² behind: contact potential +0.74 eV and work of separation 5.57 J/m², with a bare work function of 5.36 eV for WN and W–Hf nearest across (its joined cell's furthest atom, of W, moved 0.22 Å)"], "bonding": "shortest distance across 2.04 Å (N–Hf, the film's atom first); contacts within 1.17 times their covalent radii and 0.7 Å of both atoms' shortest: N–Hf 30.9 per nm² at 2.04–2.50 Å", "structure": {"cell_A": [[-1.591, 8.269, 0.0], [-6.365, -5.513, 0.0], [0.0, 0.0, 35.84]], "symbols": "Hf Hf Hf Hf Hf Hf Hf Hf Hf Hf Hf Hf Hf Hf Hf Hf Hf Hf Hf Hf Hf Hf Hf Hf Hf Hf Hf Hf Hf Hf Hf Hf Hf Hf Hf W N W N W N W N W N W N W N W N W N W N W N W N W N W N W N W N W N W N W N W N W N W N W N W N W N W N W N W N W N W N W N W N W N W N W N W N", "substrate_atoms": 35, "positions_from_the_learned_potential_A": [[-3.19, -1.84, 7.11], [-4.77, -0.92, 9.53], [-3.18, -1.84, 12.09], [-4.78, -0.92, 14.55], [-3.42, -2.05, 17.1], [-4.78, 0.92, 7.11], [-6.37, 1.84, 9.53], [-4.77, 0.92, 12.09], [-6.38, 1.75, 14.73], [-4.47, 0.8, 17.1], [-1.59, 0.92, 7.11], [-3.18, 1.84, 9.53], [-1.59, 0.92, 12.09], [-3.13, 1.82, 14.57], [-1.39, 1.13, 17.2], [-3.19, 3.67, 7.11], [-4.77, 4.59, 9.53], [-3.18, 3.68, 12.09], [-4.81, 4.56, 14.57], [-3.19, 3.67, 16.91], [-6.37, 3.67, 7.11], [-6.37, -3.68, 9.53], [-6.37, 3.68, 12.09], [-6.29, -3.64, 14.72], [-6.26, 3.39, 17.2], [-6.37, -1.84, 7.11], [-1.59, 4.59, 9.53], [-6.37, -1.84, 12.09], [-1.6, 4.64, 14.57], [-6.42, -1.53, 17.1], [-1.59, 6.43, 7.11], [-1.59, -0.92, 9.53], [-1.59, 6.43, 12.09], [-1.66, -0.87, 14.73], [-1.87, 6.48, 17.2], [-4.78, 3.37, 28.73], [-4.25, -3.67, 27.3], [-4.78, 3.37, 25.9], [-5.84, 4.59, 24.44], [-4.78, 3.37, 23.01], [-4.25, -3.66, 21.55], [-4.78, 3.38, 20.13], [-4.2, -3.6, 18.82], [-5.84, -3.98, 28.73], [-0.53, 2.76, 27.3], [-5.84, -3.98, 25.9], [-0.53, 2.75, 24.44], [-5.84, -3.99, 22.99], [-6.89, -2.77, 21.55], [-5.83, -3.98, 20.07], [-0.57, 2.72, 18.81], [-2.13, 2.45, 28.73], [-3.18, 3.68, 27.3], [-2.13, 2.45, 25.9], [-3.19, 3.67, 24.44], [-2.12, 2.44, 23.01], [-3.18, 3.67, 21.59], [-2.13, 2.43, 20.13], [-3.18, 3.67, 18.94], [-3.72, -2.14, 28.73], [-4.78, -0.92, 27.3], [-3.72, -2.14, 25.9], [-4.78, -0.92, 24.44], [-3.71, -2.14, 23.0], [-4.77, -0.92, 21.53], [-3.69, -2.13, 20.1], [-4.77, -0.92, 18.71], [-6.37, -1.22, 28.73], [-1.06, 5.52, 27.3], [-6.37, -1.22, 25.9], [-1.06, 5.51, 24.44], [-6.36, -1.23, 23.0], [-7.41, -0.01, 21.55], [-6.35, -1.26, 20.1], [-7.37, -0.08, 18.82], [-2.66, 5.21, 28.73], [-2.12, -1.83, 27.3], [-2.66, 5.21, 25.9], [-3.72, 6.43, 24.44], [-2.65, 5.21, 23.01], [-2.12, -1.83, 21.55], [-2.63, 5.2, 20.13], [-3.66, 6.4, 18.81], [-4.25, 0.62, 28.73], [-5.31, 1.84, 27.3], [-4.25, 0.61, 25.9], [-5.31, 1.83, 24.44], [-4.25, 0.61, 23.0], [-5.31, 1.83, 21.55], [-4.27, 0.61, 20.1], [-5.31, 1.89, 18.81], [-6.9, 1.54, 28.73], [-0.0, 0.0, 27.3], [-6.9, 1.53, 25.9], [-1.59, 8.26, 24.44], [-6.9, 1.53, 22.99], [-7.96, 2.75, 21.51], [-6.89, 1.52, 20.07], [-7.95, 2.75, 18.67], [-1.6, -0.3, 28.73], [-2.65, 0.92, 27.3], [-1.59, -0.3, 25.9], [-2.66, 0.91, 24.44], [-1.59, -0.31, 22.99], [-2.66, 0.9, 21.55], [-1.59, -0.32, 20.07], [-2.74, 0.9, 18.82]], "relaxed_positions_A": [[-3.19, -1.84, 7.11], [-4.77, -0.92, 9.53], [-3.18, -1.84, 12.09], [-4.77, -0.91, 14.55], [-3.39, -2.0, 17.1], [-4.78, 0.92, 7.11], [-6.37, 1.84, 9.53], [-4.77, 0.92, 12.09], [-6.38, 1.78, 14.7], [-4.54, 0.81, 17.1], [-1.59, 0.92, 7.11], [-3.18, 1.84, 9.53], [-1.59, 0.92, 12.09], [-3.14, 1.81, 14.57], [-1.44, 1.09, 17.18], [-3.19, 3.67, 7.11], [-4.77, 4.59, 9.53], [-3.18, 3.68, 12.09], [-4.82, 4.58, 14.56], [-3.19, 3.67, 16.89], [-6.37, 3.67, 7.11], [-6.37, -3.68, 9.53], [-6.37, 3.68, 12.09], [-6.3, -3.66, 14.7], [-6.29, 3.46, 17.17], [-6.37, -1.84, 7.11], [-1.59, 4.59, 9.53], [-6.37, -1.84, 12.09], [-1.58, 4.65, 14.57], [-6.41, -1.6, 17.1], [-1.59, 6.43, 7.11], [-1.59, -0.92, 9.53], [-1.59, 6.43, 12.09], [-1.63, -0.86, 14.71], [-1.82, 6.46, 17.18], [-4.77, 3.39, 28.76], [-4.24, -3.66, 27.33], [-4.77, 3.38, 25.93], [-5.83, 4.6, 24.47], [-4.77, 3.37, 23.03], [-4.25, -3.67, 21.54], [-4.78, 3.37, 20.15], [-4.21, -3.61, 18.83], [-5.83, -3.96, 28.76], [-0.52, 2.77, 27.33], [-5.83, -3.97, 25.93], [-0.52, 2.76, 24.47], [-5.83, -3.99, 23.0], [-6.89, -2.78, 21.55], [-5.84, -3.99, 20.09], [-0.58, 2.7, 18.82], [-2.12, 2.47, 28.76], [-3.17, 3.69, 27.33], [-2.12, 2.46, 25.93], [-3.18, 3.68, 24.47], [-2.11, 2.45, 23.02], [-3.18, 3.67, 21.57], [-2.14, 2.42, 20.14], [-3.18, 3.66, 18.93], [-3.71, -2.13, 28.76], [-4.77, -0.9, 27.33], [-3.71, -2.13, 25.93], [-4.77, -0.91, 24.47], [-3.72, -2.14, 23.02], [-4.78, -0.93, 21.53], [-3.69, -2.13, 20.12], [-4.77, -0.94, 18.73], [-6.36, -1.21, 28.76], [-1.05, 5.53, 27.33], [-6.36, -1.21, 25.93], [-1.05, 5.52, 24.47], [-6.35, -1.22, 23.02], [-7.4, -0.01, 21.54], [-6.36, -1.27, 20.12], [-7.37, -0.09, 18.83], [-2.65, 5.22, 28.76], [-2.11, -1.82, 27.33], [-2.65, 5.22, 25.93], [-3.71, 6.44, 24.47], [-2.65, 5.21, 23.02], [-2.11, -1.83, 21.55], [-2.63, 5.19, 20.14], [-3.65, 6.4, 18.82], [-4.24, 0.63, 28.76], [-5.3, 1.85, 27.33], [-4.24, 0.63, 25.93], [-5.3, 1.85, 24.47], [-4.24, 0.6, 23.02], [-5.32, 1.83, 21.55], [-4.27, 0.61, 20.12], [-5.32, 1.88, 18.83], [-6.89, 1.55, 28.76], [0.01, 0.01, 27.33], [-6.89, 1.54, 25.93], [-1.58, 8.28, 24.47], [-6.9, 1.54, 23.01], [-7.96, 2.75, 21.52], [-6.89, 1.52, 20.1], [-7.96, 2.74, 18.69], [-1.59, -0.29, 28.76], [-2.64, 0.93, 27.33], [-1.58, -0.29, 25.93], [-2.65, 0.93, 24.47], [-1.58, -0.3, 23.01], [-2.66, 0.89, 21.56], [-1.59, -0.33, 20.09], [-2.74, 0.89, 18.83]], "largest_force_eV_per_A": 0.042}, "run_times": ["structure search with the learned potential PET-MAD and D3 (107 atoms): 126 s on 16 vCPUs (AMD EPYC).", "r²SCAN+rVV10 relaxation of a slab in our DFT code, 5 runs (35 to 107 atoms): 32 to 523 s each on 16 vCPUs (AMD EPYC, Intel Xeon).", "r²SCAN+rVV10 single point of a slab in our DFT code, 2 runs (107 atoms): 191 to 319 s each on 60 vCPUs (AMD EPYC, Intel Xeon).", "r²SCAN+rVV10 single point of a slab in our DFT code, 3 runs (35 to 72 atoms): 74 to 106 s each on 16 vCPUs (AMD EPYC)."]}